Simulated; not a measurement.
{"formula": "Mg4Se3S", "space_group": "Pmn2_1", "property": "point defect", "of": {"defect": "F on S's site"}, "method": {"name": "HSE06 supercell at one k-point, with the atoms held where r²SCAN+rVV10 left them after a search in PBEsol, and corrected for its size", "program": "VASP 6.6.1, with our DFT code for the band gap and the permittivities, and pydefect 0.10.1 for the correction", "known_error": "Twenty donors' levels were 0.13 eV from measured ones on average, but the eight deeper than 0.1 eV were 0.3 off and the worst 1.2."}, "notes": ["Charges from +1 to −1 were calculated, in a supercell of 48 atoms whose images lie 9.8 Å apart. There, at one mean-value k-point, away from Γ, VASP relaxed nine defect structures with PBEsol, and then, with r²SCAN+rVV10, the best at each charge that the defect held. A relaxation stops, often at its first step in the second functional, once it is predicted to gain under 4 meV more in the first or 8 meV in the second, and that gain is counted. One that runs out of steps may have up to 50 meV left. The size correction (after Kumagai and Oba) uses a static permittivity of 6.4 to 7.0 by axis.", "Only the nearest neighbours are listed, so longer bonds may be left out.", "The remaining notes are on the crystal's structure and ground state.", "The gap in r²SCAN+rVV10 is typically 20 to 30% too narrow, by our tests."], "caution": "Some of these results are doubtful; see the notes after them.", "values": {"host_band_gap_eV": 3.86, "stable_charges": [1, 0, -1], "transition_levels": [{"charges": "+1/0", "above_valence_band_eV": 3.03, "below_conduction_band_eV": 0.83}, {"charges": "0/-1", "above_valence_band_eV": 3.29, "below_conduction_band_eV": 0.57}]}, "structure": {"cell": {"a": 8.323, "b": 7.207, "c": 6.699}, "sites": [["Mg", "2a", 0, 0.1541, 0], ["Mg", "2a", 0, 0.8302, 0.4823], ["Mg", "4b", 0.2429, 0.6712, 0.0006], ["Se", "2a", 0, 0.163, 0.6161], ["Se", "4b", 0.2492, 0.3322, 0.1167], ["S", "2a", 0, 0.8316, 0.1162]], "relaxed_in": "r²SCAN+rVV10", "starting_structure": "a calculated one from the Alexandria database"}, "ground_state": {"method": "r²SCAN+rVV10", "program": "our DFT code", "energy_above_hull_meV_per_atom": 29, "magnetic_order": "none"}, "notes_on_the_results": {"notes": ["VASP then ran HSE06 on three of the defect's structures and on the perfect cell, with the atoms held. Those are the states that were stable in r²SCAN or might become so, and the hybrid hasn't tested any other charge. The valence-band top is the perfect cell's highest level, moved by r²SCAN's step from its k-point to the true top, and the gap of 3.9 eV is HSE06's by our DFT code.", "As the Fermi level rises through the gap, the defect's charge goes from +1 to 0, then −1. (+1/0) lies 3.03 eV above the valence-band top and 0.83 eV below the conduction-band bottom. (0/−1) lies 3.29 eV above the valence-band top and 0.57 eV below the conduction-band bottom.", "Counting from the valence-band top, the study from r²SCAN+rVV10's energies, in the same gap, has (+1/0) at 2.93 eV; (0/−1) at 3.33 eV.", "At a charge of +1, it has 3 Mg at 2.07 to 2.17 Å, where S had 4 Mg at 2.45 Å (of which 1 Mg is now 3.83 Å away), and lies 0.6 Å off the site, and one Mg atom has moved 0.8 Å away from the defect's site. At a charge of 0, with one unpaired electron and 36% of the atoms' spin on one Mg and one F, it has 3 Mg at 2.04 to 2.09 Å, where S had 4 Mg at 2.45 Å (of which 1 Mg is now 3.39 Å away), and lies 0.9 Å off the site. At a charge of −1, it has 3 Mg at 1.96 to 2.12 Å, where S had 4 Mg at 2.45 Å (of which 1 Mg is now 3.48 Å away), and lies 1.3 Å off the site.", "HSE06 often makes so wide a gap too narrow, by a few tenths of an eV or, in the widest, by over 2 eV, so levels may lie further from one edge or both than is given, and one just inside the true gap may be missed.", "The remaining notes are on the crystal's structure and ground state.", "Learned potentials relaxed some other structures of this formula and put them higher, and DFT didn't calculate them, so one may still be lower."]}, "run_times": {"this_property": ["Our DFT code, r²SCAN single point, 2 runs (16 atoms): 16 s (24 k-points) and 39 s (96 k-points) on 4 vCPUs (AMD EPYC).", "Our DFT code, r²SCAN single point with band energies (16 atoms, 24 k-points, bands at 72 k-points): 21 s on 16 vCPUs (AMD EPYC).", "Our DFT code, r²SCAN single point with band energies, 3 runs (16 atoms): from 16 s (24 k-points, bands at 5 k-points) to 25 s (54 k-points, bands at 4 k-points) on 4 vCPUs (AMD EPYC), summing to 60 s.", "Our DFT code, HSE06 single point (16 atoms, 3×3×3 k-mesh): 69 s on 16 vCPUs (AMD EPYC).", "Our DFT code, r²SCAN DFPT Γ-point phonons, permittivity and Born charges with their ground state (16 atoms, 24 k-points, further k-points of its own for the field's response): 83 s on 16 vCPUs (AMD EPYC).", "pydefect, finite-size charge corrections, 10 runs: 2 to 3 s each on 4 vCPUs, summing to 23 s.", "Its runs, timed or not, include those on the perfect crystal, and the semilocal search for the defect's structures."]}}